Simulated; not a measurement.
{"formula": "BaZn2GeSi", "space_group": "I4mm", "property": "optical response and colour of a metal", "method": {"name": "r²SCAN", "program": "dft", "known_error": "In our tests on 21 metals, its reflectance near 633 nm missed the measured one by 4 percentage points in the median, but by 19 to 28 in copper, TiN and AuAl₂, and in an earlier test by 38 in VN."}, "notes": ["The spectrum is that of independent particles, without local fields or spin–orbit coupling. The free electrons' damping isn't calculated, but taken as 0.1 eV. The transitions between bands are smeared by 0.1 eV, and their lifetimes, which would smooth peaks and dips, are left out.", "A reflectance is a flat surface's at normal incidence, and the colour is that of its mirror reflection in daylight. They and ε are means over polarisations. The film is free-standing and has that mean ε, and the sunlight is AM1.5G. The sphere is far smaller than the wavelength, and a value for a range is a mean over photon energy.", "The lowest plasmon is taken as the first energy at which ε₁ rises through zero with an ε₂ under 2, or under 5 if that zero is sharp. The strongest peak of energy loss can lie far higher. Over 8 eV ε₁ often grazes zero, so the plasmon can be many eV wide, and another zero could have counted. Its energy hasn't been tested against measurement."], "values": {"unscreened_plasma_energy_of_free_electrons_eV": 3.63, "least_unscreened_plasma_energy_over_polarisations_eV": 2.88, "polarisation_of_plasmon_and_onset": "across c", "lowest_plasmon_eV": 12.85, "interband_onset_eV": null, "reflectance_percent": {"450 nm": 54, "550 nm": 50, "633 nm": 51, "650 nm": 52}, "permittivity_at_633_nm": {"ε1": 7.9, "ε2": 23}, "interband_ε2": {"0.5 eV": 14, "0.75 eV": 12, "1 eV": 11, "1.25 eV": 15, "1.5 eV": 21, "2 eV": 22, "3 eV": 20, "5 eV": 6.7}, "colour_CIELAB": {"L*": 77, "a*": 2, "b*": -3, "C*": 4}, "sunlight_absorbed_by_an_opaque_piece_percent": 48, "daylight_through_a_10_nm_film_percent": 20, "width_of_hyperbolic_range_eV": 0.0, "absorption_of_a_small_sphere_in_water_um2_per_um3": {"400 to 700 nm": 11, "700 to 1350 nm": 4.7}, "mean_interband_ε2_from_800_to_2500_nm": 14}, "structure": {"cell": {"a": 4.519, "c": 10.277}, "sites": [["Ba", "2a", 0, 0, 0], ["Zn", "4b", 0, 0.5, 0.2488], ["Ge", "2a", 0, 0, 0.3817], ["Si", "2a", 0, 0, 0.6261]], "relaxed_in": "r²SCAN", "starting_structure": "a calculated one from the Open Quantum Materials Database"}, "ground_state": {"method": "r²SCAN", "program": "dft", "energy_above_hull_meV_per_atom": 2, "magnetic_order": "none"}, "notes_on_the_results": {"notes": ["The free electrons' plasma energy is 3.63 eV (4.0 across c and 2.9 along c). The plasmon is given for light polarised across c, where the crystal conducts best. That polarisation's ε₁ first rises through zero at 0.94 eV, but with an ε₂ of 13 that is too damped to count as a plasmon. The lowest zero that is sharp, or has little loss, is the plasmon at 12.85 eV.", "Up to 8 eV, the mean ε₂ of the transitions between bands has a local peak of 24 at 1.8 eV. For light polarised across c, the ε₂ of the transitions between bands is already over 1 at 0.3 eV, the lowest energy that is looked at, so no onset is given. A clear window, in which it stays under 1 just above the plasmon, is looked for only where the plasmon lies under 5 eV.", "At 633 nm, depending on the polarisation, it reflects 49% across c and 57% along c, a contrast of 8 points.", "Between 0.5 and 5 eV, a small sphere of it in water absorbs with its most prominent peak at 0.90 eV, where its cross-section for each volume is 5.5 μm² per μm³ and ε is −2.1 + 13i for the polarisation that absorbs most. By 5 eV that cross-section has risen further, to 73. The sphere's plasmon needs ε₁ near −3.5 and a small ε₂.", "From 0.54 eV to 0.93 eV, ε₁ is negative for one polarisation and positive for another. But to count as hyperbolic it has to be larger in size than ε₂ in both, and no such range is 0.05 eV wide. Within that stretch it comes nearest at 0.76 eV, where ε is −12 + 15i across c and 12 + 14i along c."]}, "run_times": {"this_property": ["r²SCAN single point with independent-particle optics (5 atoms, 600 k-points, 36 empty bands, k·p interpolation between the k-points): 5.3 min on 4 vCPUs (AMD EPYC)."]}}